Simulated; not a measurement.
{"formula": "Na3In3RhO8", "space_group": "R-3m", "property": "effective masses", "method": {"name": "r²SCAN without spin–orbit coupling or phonons, as the bare bands' conductivity masses, averaged over each edge's carriers at 300 K", "program": "The DFT code and BoltzTraP2 26.3.1"}, "notes": ["A carrier's mass is the harmonic mean over directions.", "The distance to the next band is the least at one k-point, among the states within 0.1 eV of the edge.", "A density-of-states mass is that of one band with both spins which would hold as many carriers.", "Spin–orbit coupling on its heavy atoms can change the masses markedly.", "The moments are held in their order, which a real crystal may have lost at 300 K. Another order, even of nearly the same energy, can halve or double a heavy mass.", "Values are capped at 50 mₑ. A heavier mass is only rough, and the interpolation's noise can make it far too light.", "Coordinates of k are in the reciprocal axes of the conventional cell.", "The remaining notes are on the crystal's structure and ground state.", "r²SCAN can choose the wrong magnetic order, or give one to a crystal that really has none."], "caution": "Some of these results are doubtful; see the notes after them.", "values": {"electron_mass_mₑ": 4.6, "electron_masses_by_direction_mₑ": {"in the ab plane": 3.2, "along c": "over 50"}, "electron_density_of_states_mass_mₑ": 3.4, "effective_density_of_conduction_states_at_300_K_per_cm3": 1.6e+20, "conduction_bottom_at": "zone-boundary point k = (0, 0, 1.5)", "distance_to_the_next_conduction_band_of_its_spin_eV": 2.05, "distance_to_the_conduction_bottom_of_the_other_spin_eV": 1.98, "hole_mass_mₑ": 8.3, "hole_masses_by_direction_mₑ": {"in the ab plane": 5.6, "along c": "over 50"}, "hole_density_of_states_mass_mₑ": 13, "effective_density_of_valence_states_at_300_K_per_cm3": 1.2e+21, "valence_top_at": "zone-boundary point k = (0, 0, 1.5)", "distance_to_the_next_valence_band_of_its_spin_eV": 0.0, "distance_to_the_valence_top_of_the_other_spin_eV": 0.22}, "structure": {"cell": {"a": 6.409, "c": 16.249}, "sites": [["Na", "9d", 0.5, 0, 0.5], ["In", "9e", 0.5, 0, 0], ["Rh", "3a", 0, 0, 0], ["O", "6c", 0, 0, 0.2624], ["O", "18h", 0.1543, 0.8457, 0.0663]], "relaxed_in": "r²SCAN", "starting_structure": "a calculated one from the Alexandria database"}, "ground_state": {"method": "r²SCAN", "program": "dft", "energy_above_hull_meV_per_atom": 29, "magnetic_order": "ferromagnetic", "kind_of_order_is_decided_in_this_method": false}, "notes_on_the_results": {"notes": ["Electrons, whose edge lies at the zone-boundary point k = (0, 0, 1.5): 3.17 mₑ in the ab plane and 59 along c, with a harmonic mean of 4.63. Their density-of-states mass, that of one band with both spins which would hold as many carriers as all their valleys do, is 3.38 mₑ. At the edge's own wavevector, the next band of its spin lies 3.18 eV higher. Among the states within 0.1 eV of the edge, that vertical distance falls to about 2.05 eV. The other spin's edge lies about 1.98 eV higher.", "Holes, whose edge lies at the zone-boundary point k = (0, 0, 1.5): 5.64 mₑ in the ab plane and 190 along c, with a harmonic mean of 8.34. Their density-of-states mass, that of one band with both spins which would hold as many carriers as all their valleys do, is 13.0 mₑ. Two bands of one spin meet at the edge, to within 5 meV. The other spin's edge lies about 0.22 eV lower.", "HSE06 puts the conduction bottom at Γ, so the electrons' masses may differ from these.", "HSE06 puts the valence top at Γ, so the holes' masses may differ from these.", "The gap of these bands, 0.32 eV, is well under HSE06's, 1.68, but HSE06 can overstate the gaps of such compounds, so either may be the nearer.", "The real crystal may be a metal, without these band edges.", "The remaining notes are on the crystal's structure and ground state.", "The magnetic order is undecided, since the lowest states are too close to rank with confidence.", "Without a U, the gap in r²SCAN of a compound with moments on an open d shell can be several times too narrow.", "The ground state leaves out spin–orbit coupling, which is strong on Rh, and can change or remove the moments, and with them the order and any gap."], "on_the_method": {"known_error": "We have no test on magnets or on bands as narrow as its electrons' and holes', whose masses depend strongly on the functional, and whose real carriers often hop as small polarons."}}, "run_times": {"this_property": ["r²SCAN single point with band energies, 4 runs (15 atoms, 6×6×6 k-mesh, spin-polarised): from 12 s (bands at 40 k-points) to 52 s (bands at 212 k-points) on 16 vCPUs (Intel Xeon), summing to 2.1 min.", "r²SCAN single point with band energies (15 atoms, 6×6×6 k-mesh, bands at 1 k-point, spin-polarised): 18 s on 4 vCPUs (Intel Xeon).", "BoltzTraP2, band interpolation and Boltzmann transport (15 atoms, 5 bands, 228 irreducible k-points): 4 s on 4 vCPUs (AMD EPYC).", "Together these used 35 vCPU-minutes."]}}